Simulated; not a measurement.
{"formula": "CsZn2(BO3)Cl2", "space_group": "R32", "property": "dielectric response", "method": {"name": "r²SCAN perturbation theory, at 0 K", "program": "dft", "known_error": "In our tests against measurements, in r²SCAN, electronic permittivities of main-group and closed-shell compounds were typically 4% too high (65 crystals), and static ones under 20 were 4% off (85, mostly measured at room temperature)."}, "notes": ["The indices and the reflectance, at normal incidence, hold well below the gap and above the vibrations, and the polarisability is by Clausius and Mossotti's relation. A single permittivity is a mean over directions, and the single index and the reflectance follow from the mean electronic permittivity. The principal indices are listed lowest first, and the birefringence is their spread.", "Tensors have x along a and y in the plane of a and b, and a Born tensor is that of the atom at its site's listed position, with a row for each direction of the field.", "The listed frequencies are harmonic, at Γ and transverse, with each degenerate set given once. Stability away from Γ wasn't calculated.", "The static permittivity is for a cell that keeps its shape, so it leaves out any part from a piezoelectric strain.", "The remaining notes are on the crystal's structure and ground state.", "The gap in r²SCAN is typically 20 to 30% too narrow, by our tests."], "values": {"static_permittivity": 4.76, "electronic_permittivity": 2.42, "ionic_permittivity": 2.34, "refractive_index": 1.56, "principal_refractive_indices": [1.555, 1.555, 1.558], "birefringence": 0.002, "reflectance_below_the_gap": 0.047, "electronic_polarisability_Å3_per_formula_unit": 16.0, "static_permittivity_tensor": [[4.57, 0, 0], [0, 4.57, 0], [0, 0, 5.15]], "electronic_permittivity_tensor": [[2.42, 0, 0], [0, 2.42, 0], [0, 0, 2.43]], "born_charges_e": [{"site": "Cs", "mean": 1.25, "tensor": [[1.23, 0, 0], [0, 1.23, 0], [0, 0, 1.3]]}, {"site": "Zn", "mean": 2.02, "tensor": [[2.0, 0.02, 0], [-0.02, 2.0, 0], [0, 0, 2.05]]}, {"site": "B", "mean": 2.09, "tensor": [[2.93, 0, 0], [0, 2.93, 0], [0, 0, 0.41]]}, {"site": "O", "mean": -1.76, "tensor": [[-2.68, 0, 0], [0, -1.64, -0.31], [0, -0.35, -0.95]]}, {"site": "Cl", "mean": -1.05, "tensor": [[-0.84, 0, 0], [0, -0.84, 0], [0, 0, -1.48]]}], "infrared_active_frequencies_cm-1": [35, 69, 89, 102, 167, 198, 218, 276, 388, 491, 690, 713, 1256], "permittivity_that_each_adds": [0.01, 0.51, 0.04, 0.64, 0.21, 0.18, 0.05, 0.18, 0.32, 0.02, 0.02, 0.02, 0.14], "other_optical_frequencies_cm-1": [137, 308, 967], "highest_polar_longitudinal_frequency_cm-1": 1313}, "structure": {"cell": {"a": 4.992, "c": 28.923}, "sites": [["Cs", "3a", 0, 0, 0], ["Zn", "6c", 0, 0, 0.1905], ["B", "3b", 0, 0, 0.5], ["O", "9e", 0.2755, 0, 0.5], ["Cl", "6c", 0, 0, 0.2687]], "relaxed_in": "r²SCAN", "starting_structure": "a calculated one from the Open Quantum Materials Database"}, "ground_state": {"method": "r²SCAN", "program": "dft", "energy_above_hull_meV_per_atom": 11, "magnetic_order": "none"}, "notes_on_the_results": {"notes": ["Of the 2.34 that the ions add to the mean permittivity, 0.64 comes from the vibration at 102 cm⁻¹ (kinetic energy 77% Cl and 21% Cs), 0.51 from that at 69 cm⁻¹ (65% Cs, 13% O and 13% Zn) and 0.32 from that at 388 cm⁻¹ (63% O, 25% Zn and 12% B). The polar vibrations' mean frequency, weighted by what each adds and taken over inverse squares, is 111 cm⁻¹.", "The lowest optical vibration's kinetic energy is 39% Cs, 32% Zn and 16% O, and the highest one's 74% B and 26% O."]}, "run_times": {"this_property": ["r²SCAN DFPT Γ-point phonons, permittivity and Born charges with their ground state (9 atoms, 49 k-points, further k-points of its own for the field's response): 28 s on 16 vCPUs (Intel Xeon)."]}}